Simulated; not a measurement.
{"formula": "Pt8AuB5", "space_group": "C2/m", "property": "optical response and colour of a metal", "method": {"name": "r²SCAN", "program": "dft", "known_error": "In our tests on 21 metals, its reflectance near 633 nm missed the measured one by 4 percentage points in the median, but by 19 to 28 in copper, TiN and AuAl₂, and in an earlier test by 38 in VN."}, "notes": ["The spectrum is that of independent particles, without local fields or spin–orbit coupling. The free electrons' damping isn't calculated, but taken as 0.1 eV. The transitions between bands are smeared by 0.1 eV, and their lifetimes, which would smooth peaks and dips, are left out.", "A reflectance is a flat surface's at normal incidence, and the colour is that of its mirror reflection in daylight. They and ε are means over polarisations. The film is free-standing and has that mean ε, and the sunlight is AM1.5G. The sphere is far smaller than the wavelength, and a value for a range is a mean over photon energy.", "The lowest plasmon is taken as the first energy at which ε₁ rises through zero with an ε₂ under 2, or under 5 if that zero is sharp. The strongest peak of energy loss can lie far higher. Over 8 eV ε₁ often grazes zero, so the plasmon can be many eV wide, and another zero could have counted. Its energy hasn't been tested against measurement."], "structure": {"cell": {"a": 17.549, "b": 3.397, "c": 6.396, "beta": 107.29}, "sites": [["Pt", "4i", 0.0725, 0, 0.6708], ["Pt", "4i", 0.2616, 0, 0.3386], ["Pt", "4i", 0.3304, 0, 0.9954], ["Pt", "4i", 0.4114, 0, 0.6753], ["Au", "2a", 0, 0, 0], ["B", "2d", 0, 0.5, 0.5], ["B", "4i", 0.1579, 0, 0.448], ["B", "4i", 0.1988, 0, 0.8379]], "relaxed_in": "r²SCAN", "starting_structure": "a calculated one from the Alexandria database"}, "values": {"unscreened_plasma_energy_of_free_electrons_eV": 3.97, "least_unscreened_plasma_energy_over_polarisations_eV": 3.84, "polarisation_of_plasmon_and_onset": "none, as they are those of the mean ε", "lowest_plasmon_eV": 19.78, "interband_onset_eV": null, "reflectance_percent": {"450 nm": 49, "550 nm": 50, "633 nm": 52, "650 nm": 52}, "permittivity_at_633_nm": {"ε1": 2.2, "ε2": 20}, "interband_ε2": {"0.5 eV": 80, "0.75 eV": 40, "1 eV": 27, "1.25 eV": 27, "1.5 eV": 26, "2 eV": 19, "3 eV": 16, "5 eV": 11}, "colour_CIELAB": {"L*": 76, "a*": 0, "b*": 2, "C*": 2}, "sunlight_absorbed_by_an_opaque_piece_percent": 44, "daylight_through_a_10_nm_film_percent": 24, "width_of_hyperbolic_range_eV": 0.0, "absorption_of_a_small_sphere_in_water_um2_per_um3": {"400 to 700 nm": 14, "700 to 1350 nm": 5.3}, "mean_interband_ε2_from_800_to_2500_nm": 36}, "ground_state": {"method": "r²SCAN", "program": "dft", "energy_above_hull_meV_per_atom": 88, "magnetic_order": "none"}, "notes_on_the_results": {"notes": ["The free electrons' plasma energy is 3.97 eV (4.2 at 33° from c, 3.9 at 16° from a and 3.8 along b). The mean ε₁ first rises through zero at 1.11 eV, but with an ε₂ of 27 that is too damped to count as a plasmon. The lowest zero that is sharp, or has little loss, is the plasmon at 19.78 eV.", "The mean ε₂ of the transitions between bands is already over 1 at 0.3 eV, the lowest energy that is looked at, so no onset is given. A clear window, in which it stays under 1 just above the plasmon, is looked for only where the plasmon lies under 5 eV.", "At 633 nm, by axis, ε is −0.17 + 20i at 20° from a, 3.1 + 19i along b and 3.7 + 20i at 38° from c. Depending on the polarisation, the reflectance runs from 51 to 54%, a contrast of 3 points.", "The absorption of a small sphere of it in water has no strong, clear peak between 0.5 and 5 eV, but rises to 43 μm² per μm³ by 5 eV. The sphere's plasmon needs ε₁ near −3.5 and a small ε₂.", "From 4.77 eV to 6.06 eV, ε₁ is negative for one polarisation and positive for another, and that is the widest of several such stretches. But to count as hyperbolic it has to be larger in size than ε₂ in both, and no such range is 0.05 eV wide. Within that stretch it comes nearest at 4.98 eV, where ε is −1.9 + 13i along b and 1.3 + 9.1i perpendicular to the ab plane."]}, "run_times": {"this_property": ["r²SCAN single point with independent-particle optics (14 atoms, 405 k-points, 188 bands, k·p interpolation between the k-points): 91 s on 16 vCPUs (Intel Xeon)."]}}